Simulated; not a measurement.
{"formula": "Rb4Ce3PuSe8", "space_group": "R-3m", "property": "effective masses", "method": {"name": "r²SCAN+rVV10 without spin–orbit coupling or phonons, as the bare bands' conductivity masses, averaged over each edge's carriers at 300 K", "program": "The DFT code and BoltzTraP2 26.3.1"}, "notes": ["A carrier's mass is the harmonic mean over directions.", "The distance to the next band is the least at one k-point, among the states within 0.1 eV of the edge.", "The masses are averaged over magnetic domains.", "A density-of-states mass is that of one band with both spins which would hold as many carriers.", "The moments are held in their order, which a real crystal may have lost at 300 K. Another order, even of nearly the same energy, can halve or double a heavy mass.", "Values are capped at 50 mₑ. A heavier mass is only rough, and the interpolation's noise can make it far too light.", "The calculated cell is nearly 4 copies of a smaller one. That folds the bands, so the next band can be the same one, brought from another wavevector.", "In reality an actinide's 5f bands are much changed by spin–orbit coupling and by correlation, which are left out, so the figures for any edge that is made of them are only a rough guide.", "The remaining notes are on the crystal's structure and ground state.", "r²SCAN leaves the 4f electron of trivalent Ce at the Fermi level, which can make an insulator a metal. A partly filled 4f shell has several states in r²SCAN, and a calculation can end in one that is up to 0.1 eV per atom above the lowest.", "A partly filled 5f shell has several states in r²SCAN, and a calculation can end in one that is up to 0.1 eV per atom above the lowest, with another gap and another ranking of the magnetic orders.", "r²SCAN puts the filled 5f levels of plutonium too high and the empty ones too low, so the real gap may be much wider than r²SCAN's.", "r²SCAN+rVV10 can choose the wrong magnetic order, or give one to a crystal that really has none."], "caution": "Some of these results are doubtful; see the notes after them.", "values": {"electron_mass_mₑ": 15, "electron_masses_by_direction_mₑ": {"in the ab plane": 11, "along c": "over 50"}, "electron_density_of_states_mass_mₑ": 9.1, "effective_density_of_conduction_states_at_300_K_per_cm3": 6.8e+20, "distance_to_the_next_conduction_band_of_its_spin_eV": 0.0, "distance_to_the_conduction_bottom_of_the_other_spin_eV": 0.63, "hole_mass_mₑ": "over 50", "hole_masses_by_direction_mₑ": {"in the ab plane": "over 50", "along c": "over 50"}, "hole_density_of_states_mass_mₑ": 22, "effective_density_of_valence_states_at_300_K_per_cm3": 2.6e+21, "distance_to_the_next_valence_band_of_its_spin_eV": 0.0, "distance_to_the_valence_top_of_the_other_spin_eV": 0.01}, "structure": {"cell": {"a": 8.757, "c": 23.589}, "sites": [["Rb", "3a", 0, 0, 0], ["Rb", "9e", 0.5, 0, 0], ["Ce", "9d", 0.5, 0, 0.5], ["Pu", "3b", 0, 0, 0.5], ["Se", "6c", 0, 0, 0.2346], ["Se", "18h", 0.1651, 0.8349, 0.567]], "relaxed_in": "r²SCAN+rVV10", "starting_structure": "a calculated one from the Alexandria database"}, "ground_state": {"method": "r²SCAN+rVV10", "program": "dft", "energy_above_hull_meV_per_atom": 0, "magnetic_order": "ferrimagnetic"}, "notes_on_the_results": {"notes": ["Electrons: 10.6 mₑ in the ab plane and 140 along c, with a harmonic mean of 15.2. Their density-of-states mass, that of one band with both spins which would hold as many carriers as all their valleys do, is 9.06 mₑ. At the edge's own wavevector, the next band of its spin lies 0.13 eV higher. Among the states within 0.1 eV of the edge, that vertical distance falls to zero. The other spin's edge lies about 0.63 eV higher.", "Holes: 120 mₑ in the ab plane and 3400 along c, with a harmonic mean of 170. Their density-of-states mass, that of one band with both spins which would hold as many carriers as all their valleys do, is 22.2 mₑ. At the edge's own wavevector, the next band of its spin lies 0.06 eV lower. Among the states within 0.1 eV of the edge, that vertical distance falls to zero. The other spin's edge lies about 0.01 eV lower.", "The gap of these bands, 0.41 eV, is well under HSE06's, 2.48, so their edges may be other states than the real ones, or have other shapes.", "The conduction band may be cerium's 4f, which r²SCAN misplaces.", "The remaining notes are on the crystal's structure and ground state.", "The ground state's moments on plutonium are the spins alone, without the orbital moments that spin–orbit coupling brings. The real moments on plutonium, and their order, may be quite different, or they may vanish."], "on_the_method": {"known_error": "We have no test on magnets or on bands as narrow as its electrons' and holes', whose masses depend strongly on the functional, and whose real carriers often hop as small polarons."}}, "run_times": {"this_property": ["r²SCAN+rVV10 single point with band energies, 6 runs (16 atoms, 108 k-points, spin-polarised): from 5.9 min (bands at 208 k-points) to 14 min (bands at 320 k-points) on 16 vCPUs (Intel Xeon), summing to 51 min.", "BoltzTraP2, band interpolation and Boltzmann transport (16 atoms, 5 bands, 215 irreducible k-points): 3 s on 4 vCPUs (Intel Xeon).", "Together these used 13 vCPU-hours."]}}